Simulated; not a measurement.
{"formula": "C10H10FeN12O2", "space_group": "P2_1/c", "property": "relaxed structure and formation energy", "method": {"name": "r²SCAN+rVV10", "program": "dft", "known_error": "On molecular and organic crystals with hydrogen in our tests, none with a Hubbard U, it put 14 formation energies 0.1 eV per atom below their measured enthalpies, and made volumes 5% too small, on average. Its competing phases and elements may have used any of our builds. Put on one zero, their energies agreed within 0.13 meV per atom in nine of ten, but about one magnetic run in fifty ended in another state."}, "notes": ["The hull is built from a list of measured and predicted phases of these elements, in the same method. Most of those were relaxed by a learned potential and then loosely by DFT, which in a few left the potential's cell as it was.", "In our tests the cohesive energies of 22 transition metals missed by 0.4 eV per atom on average, and a compound carries its elements' errors in proportion.", "The formation energy leaves out zero-point energy, which matters with so much hydrogen.", "The cohesive energy is relative to free atoms, and not to free molecules.", "An organic compound can lie far above the hull and still keep, since its bonds change only over high barriers.", "The groups are judged by their atoms' distances, and leave out bonds to metals.", "A label such as C1 counts that element's sites, in the structure's order.", "The formation energy is relative to ferromagnetic bcc Fe, graphite, O₂ molecules, N₂ molecules and H₂ molecules.", "Our list of phases has no other structure of this formula, so none was compared."], "caution": "Some of these results are doubtful; see the notes after them.", "values": {"formation_energy_eV_per_atom": -0.07, "energy_above_hull_meV_per_atom": 255, "cohesive_energy_eV_per_atom": 4.89, "band_gap_eV": 1.2, "gap_is_direct": true, "least_direct_gap_eV": 1.2, "density_g_per_cm3": 1.97, "volume_Å3_per_atom": 9.28, "magnetic_order": "none", "list_of_orders": [{"order": "spins opposed in all of the Fe–Fe pairs at 6.12 Å and all at 7.49 Å (3.5 μB on Fe)", "energy_meV_per_magnetic_atom": -1.0}, {"order": "spins opposed in none of the Fe–Fe pairs at 6.12 Å and all at 7.49 Å (3.5 μB on Fe)", "energy_meV_per_magnetic_atom": -0.5}, {"order": "spins opposed in none of the Fe–Fe pairs at 6.12 Å and half at 7.49 Å (3.5 μB on Fe)", "energy_meV_per_magnetic_atom": -0.2}, {"order": "parallel spins (3.5 μB on Fe)", "energy_meV_per_magnetic_atom": 0}], "covalent_groups_of_non_metals_per_formula_unit": {"C5H3N6": 2, "H2O": 2}, "dimensions_of_bonding": 0, "is_polar": false, "nearest_neighbours_Å": {"O–H": 0.98, "C–H": 1.08, "N–N": 1.31, "C–N": 1.33, "Fe–N": 1.96}, "neighbours": {"Fe": "4 N at 1.96 Å and 2 O at 1.98 Å [FeN₄O₂ octahedron, angles 82 to 98°]", "C1": "1 N at 1.36 Å and 2 C at 1.39 and 1.43 Å", "C2": "2 N at 1.33 and 1.34 Å and 1 C at 1.43 Å", "C3, C4 and C5": "1 H at 1.08 Å, 1 N at 1.33 to 1.34 Å and 1 C at 1.39 Å (N–C–C 122 to 123°)", "O": "2 H at 0.98 and 1.00 Å (108° apart) and 1 Fe at 1.98 Å", "N1": "2 C at 1.34 and 1.36 Å (116° apart) and 1 Fe at 1.96 Å", "N2": "1 C at 1.34 Å, 1 N at 1.34 Å (C–N–N 105°) and 1 Fe at 1.96 Å", "N3": "1 C at 1.33 Å and 1 N at 1.33 Å (C–N–N 105°)", "N4": "2 C at 1.33 and 1.34 Å (116° apart)", "N5 and N6": "2 N at 1.31 to 1.34 Å (109 to 110° apart)", "H1, H3 and H5": "1 C at 1.08 Å", "H2": "1 O at 1.00 Å, facing 1 N at 1.68 Å (O–H···N 178°)", "H4": "1 O at 0.98 Å, facing 1 N at 1.87 Å (O–H···N 163°)"}, "lowest_mixture_of_other_formulas": [{"formula": "C3H6N6", "space_group": "P2_1/c", "share_of_atoms": 0.607, "formation_energy_eV_per_atom": -0.23}, {"formula": "C", "share_of_atoms": 0.157}, {"formula": "N2", "space_group": "P4_2/mnm", "share_of_atoms": 0.086, "formation_energy_eV_per_atom": -0.047, "structure_is_from": "the Materials Project"}, {"formula": "NH4CH2O2N", "space_group": "Ibam", "share_of_atoms": 0.079, "formation_energy_eV_per_atom": -0.731, "structure_is_from": "the Materials Project"}, {"formula": "Fe2O3", "space_group": "R-3c", "share_of_atoms": 0.071, "formation_energy_eV_per_atom": -1.735, "structure_is_from": "the Materials Project"}], "energy_above_that_mixture_meV_per_atom": 255}, "structure": {"cell": {"a": 6.119, "b": 10.773, "c": 10.415, "beta": 108.8}, "sites": [["Fe", "2a", 0, 0, 0], ["C", "4e", 0.0491, 0.2474, 0.57], ["C", "4e", 0.1162, 0.7027, 0.3729], ["C", "4e", 0.1251, 0.1254, 0.5828], ["C", "4e", 0.2742, 0.2101, 0.9382], ["C", "4e", 0.3486, 0.1671, 0.4523], ["O", "4e", 0.2401, 0.5254, 0.6782], ["N", "4e", 0.1243, 0.1678, -0.0025], ["N", "4e", 0.1813, 0.5846, 0.4012], ["N", "4e", 0.2228, 0.7466, 0.7928], ["N", "4e", 0.2758, 0.0841, 0.525], ["N", "4e", 0.334, 0.5629, 0.3362], ["N", "4e", 0.3574, 0.664, 0.2714], ["H", "4e", 0.0591, 0.0601, 0.6406], ["H", "4e", 0.2366, 0.6078, 0.7222], ["H", "4e", 0.3358, 0.1442, 0.8794], ["H", "4e", 0.396, 0.5121, 0.6744], ["H", "4e", 0.4697, 0.1354, 0.403]], "relaxed_in": "r²SCAN+rVV10", "before_relaxation": {"source": "a measured one from the Crystallography Open Database", "space_group": "P2_1/c", "cell": {"a": 6.033, "b": 11.48, "c": 10.912, "beta": 106.74}, "sites": [["Fe", "2a", 0, 0, 0], ["C", "4e", 0.0515, 0.2446, 0.5741], ["C", "4e", 0.1147, 0.7055, 0.3662], ["C", "4e", 0.1172, 0.1286, 0.5865], ["C", "4e", 0.2883, 0.2262, 0.948], ["C", "4e", 0.3515, 0.1578, 0.4614], ["O", "4e", 0.2571, 0.5381, 0.6675], ["N", "4e", 0.1376, 0.1818, 0.0039], ["N", "4e", 0.1801, 0.5943, 0.3849], ["N", "4e", 0.2164, 0.7413, 0.7891], ["N", "4e", 0.2681, 0.0845, 0.5313], ["N", "4e", 0.3289, 0.5788, 0.3156], ["N", "4e", 0.3502, 0.6772, 0.2582], ["H", "4e", 0.0533, 0.0797, 0.6353], ["H", "4e", 0.251, 0.594, 0.711], ["H", "4e", 0.3524, 0.1779, 0.8988], ["H", "4e", 0.384, 0.515, 0.675], ["H", "4e", 0.4559, 0.1301, 0.4201]]}}, "measured": ["Measured at an unlisted temperature: a = 6.033 Å, b = 11.480 Å, c = 10.912 Å and β = 106.74° (Acta Crystallographica E, 2007; COD 2212335). The relaxed volume is 10.2% smaller. In the measured cell, the relaxed fractional coordinates put every atom but H within 0.29 Å of its measured place, and every H within 0.44 Å. A measured place of H is often rough, above all where it was found with X-rays, which hardly see H and put it too near the atom that it is bonded to. One Fe atom's 4 nearest N in the measured crystal lie at a mean of 2.21 Å, and in the relaxed one the same atoms lie at a mean of 1.96 Å. Either the calculation or the measurement may be at fault, since published coordinates are often much less sure than the cell."], "notes_on_the_results": {"notes": ["DFT reaches this structure both by itself and after a learned potential has taken the relaxation's first steps. No distortion of lower symmetry was looked for, except any that an order of spins or orbitals brings, so the crystal may be unstable against one.", "Its volume ends 10% smaller and its cell's b ends 6% shorter than in the measured structure from which it began. The calculation leaves out thermal and zero-point expansion.", "The strongest bonds, judged by their lengths, form separate FeC₁₀O₂N₁₂H₁₀ groups, and the shortest contact between those is N–H at 1.68 Å. Between atoms other than H it is O–N at 2.68 Å.", "This is the lowest state found from 12 collinear starts. The list's distances and energies, per Fe, are from rougher runs with fewer k-points, on one structure close to the final one. With the two compared states relaxed and with the full k-points, this state lies 179 meV per Fe below parallel spins. The list leaves out further states, from +0.3 up.", "The band gap is direct, at Γ.", "In our tests on crystals of molecules, so narrow a gap in r²SCAN+rVV10 was typically 40 to 50% narrower than HSE06's."]}, "run_times": {"relaxation_and_ground_state": ["The learned potential PET-OMat, first guess at the structure, which DFT may not use (70 atoms): 54 s on 4 vCPUs (AMD EPYC).", "r²SCAN+rVV10 single point, 18 runs: from 12 s (70 atoms, 24 k-points, light settings) to 1.8 min (70 atoms, 96 k-points, spin-polarised) on 16 vCPUs, summing to 14 min.", "r²SCAN+rVV10 relaxation, 16 runs: from 33 s (70 atoms, 60 k-points, 2 steps) to 5.9 min (140 atoms, 16 k-points, spin-polarised, 15 steps) on 16 vCPUs, summing to 31 min.", "r²SCAN+rVV10 single point with band energies, 2 runs (70 atoms, 20 k-points): 15 s (bands at 5 k-points) and 33 s (bands at 57 k-points) on 16 vCPUs (Intel Xeon).", "Together these used 12 vCPU-hours."]}}